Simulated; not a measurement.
{"formula": "Zn2Mn3O8", "space_group": "C2/m", "property": "effective masses", "method": {"name": "r²SCAN+U without spin–orbit coupling or phonons, as the bare bands' conductivity masses, averaged over each edge's carriers at 300 K", "program": "The DFT code and BoltzTraP2 26.3.1", "known_error": "We have no test on magnets, whose masses depend strongly on the functional and the U."}, "notes": ["A carrier's mass is the harmonic mean over directions.", "The distance to the next band is the least at one k-point, among the states within 0.1 eV of the edge.", "A density-of-states mass is that of one band with both spins which would hold as many carriers.", "The moments are held in their order, which a real crystal may have lost at 300 K. Another order, even of nearly the same energy, can halve or double a heavy mass.", "These masses can depend strongly on the U, and with the same U two codes differed by a quarter in one of our tests. Real carriers in such a crystal may hop as small polarons, which are left out.", "Coordinates of k are in the reciprocal axes of the conventional cell.", "The remaining notes are on the crystal's structure and ground state.", "In our tests on oxides, the gap in r²SCAN with a U missed measured ones by 0.5 eV on average, and was about as often too wide as too narrow.", "r²SCAN+U can choose the wrong magnetic order, or give one to a crystal that really has none."], "caution": "Some of these results are doubtful; see the notes after them.", "structure": {"cell": {"a": 9.71, "b": 5.685, "c": 4.921, "beta": 101.6}, "sites": [["Zn", "4i", 0.2929, 0, 0.9021], ["Mn", "2a", 0, 0, 0], ["Mn", "4h", 0, 0.2551, 0.5], ["O", "4i", 0.1007, 0, 0.3684], ["O", "4i", 0.3943, 0, 0.6003], ["O", "8j", 0.115, 0.227, 0.865]], "relaxed_in": "r²SCAN+U (U = 1.7 eV on Mn)", "starting_structure": "a calculated one from the Open Quantum Materials Database"}, "values": {"electron_mass_mₑ": 1.3, "electron_masses_by_direction_mₑ": {"at 13° from the normal to the ab plane": 0.78, "along b": 1.7, "at 13° from a": 2.1}, "electron_density_of_states_mass_mₑ": 1.4, "effective_density_of_conduction_states_at_300_K_per_cm3": 4e+19, "conduction_bottom_at": "near k = (0.55, 0, −0.42)", "distance_to_the_next_conduction_band_of_its_spin_eV": 0.4, "distance_to_the_conduction_bottom_of_the_other_spin_eV": 0.48, "hole_mass_mₑ": 2.8, "hole_masses_by_direction_mₑ": {"along b": 1.5, "at 8° from the normal to the bc plane": 2.9, "at 8° from c": 15}, "hole_density_of_states_mass_mₑ": 3.2, "effective_density_of_valence_states_at_300_K_per_cm3": 1.4e+20, "valence_top_at": "near k = (0.21, 0, −0.26)", "distance_to_the_next_valence_band_of_its_spin_eV": 0.17, "distance_to_the_valence_top_of_the_other_spin_eV": 0.27}, "ground_state": {"method": "r²SCAN+U", "program": "dft", "energy_above_hull_meV_per_atom": 10, "magnetic_order": "ferromagnetic", "kind_of_order_is_decided_in_this_method": false}, "notes_on_the_results": {"notes": ["The gap of these bands, 1.76 eV, is well under HSE06's, 3.06, but HSE06 can overstate the gaps of such compounds, so either may be the nearer.", "The remaining notes are on the crystal's structure and ground state.", "The crystal lies 10 meV per atom above another structure of this formula, one built by analogy with a form of Co₂Mn₃O₈, in space group Pmn2_1.", "The magnetic order is undecided, since the lowest states are too close to rank with confidence.", "The gap depends on the order: in r²SCAN+U and on the same k-points, another state, with opposed spins and no net moment, has a gap that is 0.11 eV wider."]}, "run_times": {"this_property": ["r²SCAN+U single point with band energies, 6 runs (13 atoms, 384 k-points, spin-polarised): from 13 s (bands at 2 k-points) to 32 s (bands at 320 k-points) on 16 vCPUs (AMD EPYC), summing to 2.6 min.", "BoltzTraP2, band interpolation and Boltzmann transport (13 atoms, 7 bands, 623 irreducible k-points): 13 s on 4 vCPUs (AMD EPYC).", "Together these used 43 vCPU-minutes."]}}